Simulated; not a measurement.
{"formula": "Cs3(B12H12)Cl", "space_group": "R-3m", "property": "surface energy and band edges", "of": {"face": "(0 1 -1 2)", "termination": "half a plane of Cs2H4, with H at 0.40 Å beneath it as cut"}, "method": {"name": "r²SCAN on a slab, with HSE06 for the band edges that are marked so", "program": "dft", "known_error": "In our tests on ten faces, ionisation energies were on average 0.4 eV off in HSE06 and 0.8 in r²SCAN, and up to 1.1 and 1.7 too low (MgO), and seven faces' affinities 0.3 and 0.4 eV off on average, and up to 0.9 and 1.2; the surface energy is untested."}, "notes": ["The cut leaves half of one plane on each side, and a face that ends in a whole plane can have very different values.", "The cut breaks 21.5 Cs–H (3.08 to 3.37 Å) and 2.7 Cs–Cl (3.58 Å) bonds per nm², besides 2.7 H–Cl (3.46 Å) contacts, for the two new faces together.", "The slab is bare and stoichiometric. A learned potential (PET-OMat) chose its cut and starting positions, from which r²SCAN relaxed it, with its middle held. A reconstruction may have been missed.", "The remaining notes are on the crystal's structure and ground state.", "The gap in r²SCAN is typically 20 to 30% too narrow, by our tests."], "caution": "Some of these results are doubtful; see the notes after them.", "values": {"surface_energy_J_per_m2": 0.18, "ionisation_energy_eV": 5.82, "electron_affinity_eV": 0.19, "ionisation_energy_hse06_eV": 6.41, "electron_affinity_hse06_eV": 0.04, "tensile_surface_stress_averaged_over_directions_N_per_m": 0.0, "outer_atoms_move_out_from_slab_middle_A": {"H": 0.04, "Cs": -0.41}}, "structure": {"cell": {"a": 10.387, "c": 11.784}, "sites": [["Cs", "9d", 0.5, 0, 0.5], ["B", "18h", 0.0569, 0.9431, 0.3862], ["B", "18h", 0.0922, 0.9078, 0.5271], ["H", "18h", 0.0976, 0.9024, 0.306], ["H", "18h", 0.1575, 0.8425, 0.5473], ["Cl", "3a", 0, 0, 0]], "relaxed_in": "r²SCAN", "starting_structure": "a calculated one from the Materials Project", "slab": {"atoms": 140, "thickness_A": 24.6, "surface_cell": {"a": 7.17, "b": 10.39, "gamma": 90.0}}}, "ground_state": {"method": "r²SCAN", "program": "dft", "energy_above_hull_meV_per_atom": 0, "magnetic_order": "none"}, "notes_on_the_results": {"notes": ["Those differ slightly, which adds to the error of any difference between the runs, and can by itself fail a check."]}, "run_times": {"this_property": ["The learned potential PET-OMat, first guess at the structure, which DFT may not use (28 atoms): 11 s on 4 vCPUs (AMD EPYC).", "The learned potential PET-OMat, screening and relaxations of candidate slabs, 4 runs: from 2.0 min (at most 128 atoms, 1 face) to 6.2 min (at most 128 atoms, 10 faces) on 16 vCPUs (AMD EPYC), summing to 17 min.", "r²SCAN relaxation in a fixed cell, 8 runs (cell with vacuum): from 30 s (84 atoms, 6 k-points, 5 steps) to 1.9 min (168 atoms, 6 k-points, 4 steps) on 16 vCPUs (Intel Xeon), summing to 8.9 min.", "r²SCAN single point, 16 runs: from 12 s (56 atoms, 24 k-points) to 1.7 min (168 atoms, 6 k-points, cell with vacuum) on 16 vCPUs, summing to 11 min.", "r²SCAN single point, 3 runs (28 atoms): from 8 s (36 k-points) to 25 s (45 k-points) on 4 vCPUs (Intel Xeon), summing to 53 s.", "r²SCAN single point with band energies, 4 runs (cell with vacuum): from 65 s (84 atoms, 9 k-points, bands at 17 k-points) to 5.4 min (168 atoms, 6 k-points, bands at 17 k-points) on 16 vCPUs (Intel Xeon), summing to 13 min.", "r²SCAN single point with band energies (28 atoms, 3×3×3 k-mesh, bands at 1 k-point): 6 s on 4 vCPUs (Intel Xeon).", "HSE06 single point with band energies (28 atoms, 3×3×3 k-mesh, bands at 3 k-points): 39 s on 16 vCPUs (Intel Xeon).", "HSE06 single point, 4 runs (cell with vacuum): from 36 s (56 atoms, 4 k-points) to 2.5 min (112 atoms, 4 k-points) on 16 vCPUs, summing to 6.7 min.", "r²SCAN single point, 2 runs (84 atoms, cell with vacuum): 43 s (9 k-points) and 5.0 min (64 k-points) on 16 vCPUs.", "Together these used 17 vCPU-hours.", "These runs were for 5 cuts of its faces together."]}}